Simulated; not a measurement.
{"film": "amorphous In–Ga–Sn oxide (In:Ga:Sn = 4:1:1)", "defect": "one H in an oxygen vacancy", "series": "Single H atoms in oxygen vacancies in amorphous In–Ga–Sn oxide (In:Ga:Sn = 4:1:1), from site to site", "method": "Plane-wave PAW DFT in our DFT code, at the one k-point (¼, ¼, ¼) and at the film's own fixed lattice. r²SCAN found the structures, with the middle of a smooth cutoff at 330 eV in the searches and then at 540 eV. HSE06, DD-PBE0 and HISS are single points at those structures, at 510 eV. DD-PBE0 has 1/ε∞ = 0.254 of exact exchange, by the film's calculated ε∞, and HISS is a double range-separated hybrid. An even number of electrons was relaxed without spin, and then tested for a lower magnetic state in r²SCAN, but in the hybrids only at saddles with a narrow gap. \"HSE06, relaxed\" is no single point, but has each structure converged again in HSE06. At each charge DFT relaxed starting structures about the site, and for a full shell that stayed there a learned potential proposed more. The lowest form at the site was taken, which needn't be the lowest in the cell. Where hops were searched, it then settled, step by step, into any lower minimum that it reaches with its electrons kept, either over less than 0.2 eV or, if that minimum is no hop away, by a way no higher than its lowest hop. Values are for the settled form unless they say otherwise. Only forms with the H on metal were searched, and a hydroxyl beside trapped electrons may lie lower, as one did by 1.1 eV in r²SCAN in a cell of amorphous SnO₂. Further electrons count as the defect's if a metal within 4.2 Å of the H has a good share of them, so their trap may be a new bond beside it. Some starts at −1 moved metals, an O or the H by 1 to 3 Å to make room for one, and how fast such a form arises is unknown. The learned potential followed up only the first round of those starts, and only where that gave a new or lower form. A formation energy has the Fermi level at the conduction edge, counts O from ½O₂ and H from ½H₂ at rest, and has Kumagai and Oba's correction for a charge's images. A level (q/q′) is the Fermi level at which those charges tie. Levels are counted from the same method's conduction edge in the perfect cell, with its atoms at rest, so a negative one is in the gap and a positive one in the band. That edge is at Γ, from a 2×2×2 mesh. Electrons that spread over more than a quarter of the atoms are the band's, and give no value. Atoms' shares and charges, lengths and harmonic wavenumbers are r²SCAN's. A free energy adds the ideal gas and three modes for each atom that comes or goes, and no other change in the film's vibrations or edges. To see whether the glass itself had relaxed, each full shell's form was undone, with any missing O put back in the best of up to 25 holes. A form one hop away wasn't, and may include such a gain. It's the end of one of the lowest few hops, and others may end lower. A metal counts as bonded to O and to H within 2.65 and 2.45 Å for In, 2.35 and 2.2 Å for Ga and 2.6 and 2.35 Å for Sn. A bond to O is broken or made if it passes that by 0.15 Å on both sides. Coordinates are in Å from the O, the vacant site, the H or the middle of two H.", "film's_making": "The film is modelled by 6 cubic and periodic cells of 155 atoms, with no surface and no hydrogen of their own. They're fully oxidised (In at +3, Ga at +3, Sn at +4), so no cation dopes them, and they have no carriers. A learned potential cooled each from a melt, at 30 K/ps from 1,900 to 700 K, at no pressure. Its cations began mixed at random, and cells so small can't show whether they would separate. r²SCAN relaxed the cells to zero pressure, though a cube keeps a shear stress, mostly of 1 to 2 GPa, and aged them: it put a vacancy (neutral, and +2) or a proton at each O, or a hydride beside each metal atom, relaxed, undid that and relaxed again, and kept forms that were over 0.04 eV lower with no O–O or metal–metal bond. A wider search can still find lower ones. A sputtered or ALD film isn't made so, and its structure may differ.", "known_errors": "A random sample of defects was repeated, across some tens of amorphous oxides of In or Sn with various other cations. At the same structures, 34 r²SCAN levels differed in VASP by 0.03 eV, and 70 formation energies by 0.05 (root mean squares; 2 and 4% of the gap). From each method's conduction edge, 136 levels lay on average 0.53 eV higher in r²SCAN than in the RPA with G₀W₀'s edge, and 0.38 higher in HSE06 (20 and 14% of G₀W₀'s gap). DD-PBE0's and HISS's differed from the RPA's by 2 and 4% of it (root mean squares), though their gaps are 19 and 23% wider. None of those was a one-electron level, or that of a hydroxyl's own search. The following tests are of the same methods in amorphous In–Ga–Zn oxides, and not in this film. At 34 sites r²SCAN's search was repeated with twice the effort and another seed. Of their 60 forms, 49 kept their energy within 0.05 eV. Seven came out lower, by up to 0.4 eV (about 30% of r²SCAN's gap), and four higher, by up to 0.75. Forms in five compositions were relaxed again in cells eight times as large, in r²SCAN at the lower cutoff and with no new search. Some bare vacancies then gave their electrons to the band, and fell by 0.4 to 1.5 eV (30% of r²SCAN's gap or more), so the small cell can hold forms that a film wouldn't. They were all three neutral ones whose filled level lay within 0.3 eV of the conduction edge, three of 13 from there to 0.7, and seven of nine at +1 within 0.6, but none of 13 deeper forms. With electrons kept at the defect, 39 levels moved by 0.05 eV (root mean square; 4% of that gap), and 81 formation energies by 0.06, but 20 others, in which more than five atoms move over 0.5 Å, by 0.18 (15%). Those tests were made before starts that rearrange the film were added at −1. With about twice the starts, that form's energy then stayed within 0.05 eV at 11 of 16 sites, fell at two, by up to 0.7 eV (about half of r²SCAN's gap), and rose at three, by up to 0.5. In cells eight times as large, 20 forms with two electrons trapped beside one H were relaxed again too. Five of the nine whose filled level lay over r²SCAN's conduction edge or within 0.3 eV of it gave them to the band, but none of 11 deeper ones. With their electrons kept, their levels moved by 0.05 eV (root mean square; 3% of r²SCAN's gap).", "lab_check": "Nothing that this method gives for defects in this film has been checked against measurements. Against six measured amorphous oxides with Sn or Mg, HSE06's gaps were on average 31% too narrow, and HISS's and DD-PBE0's 12 and 15% off (root mean squares). What follows is of the same method in oxides of In, Ga and Zn alone. We found no measured thermodynamic level or formation energy of this defect in an amorphous film, so those and their trends with composition are unchecked. In crystalline ZnO, r²SCAN makes H on an O site a shallow donor, as is observed. Five of hydrogen's harmonic wavenumbers in crystalline ZnO and In₂O₃ were 5.3% from measured ones in r²SCAN (root mean square, with the stretches' anharmonicity taken out), which just misses our bar of 5%. This defect's two were 8% low and 5% high. HSE06's gap of amorphous InGaZnO₄ is 21% under measured ones, and DD-PBE0's and HISS's are 8 to 9% over.", "cell": {"atoms": "In40 Ga10 Sn10 O95", "side_Å": 12.5, "film's_density_g/cm³": 6.61}, "site": "cell 3, site 104 (In3Sn), an O that was chosen at random, apart from its cell's others", "that_O_in_the_perfect_film": {"its_metals_(and_how_many_O_each_has)": "In at 2.16 Å (6 O), In at 2.17 Å (6 O), Sn at 2.20 Å (6 O), In at 2.49 Å (5 O)", "Bader_charge_e": -1.29, "electron's_potential_energy_over_the_mean_at_O_eV": -0.03, "atoms_within_3.5_Å_xyz": "O 0.00 0.00 0.00; In -2.00 0.66 0.51; In 1.01 0.16 1.92; Sn -0.07 1.18 -1.85; In 1.05 -2.24 -0.28; O -0.65 -0.62 -2.55; O -0.31 1.91 2.04; O 1.87 0.67 -2.21; O -1.86 1.97 -1.23; O 0.01 -2.03 2.25; O 2.64 1.13 1.01; O -0.83 -2.91 -0.48; O 0.74 2.91 -0.86; O -2.65 -1.08 1.50; O 2.82 -1.45 -0.81; O -3.23 -0.28 -1.09; In -2.21 -1.98 -1.78"}, "cell's_gap_eV": {"r²SCAN": 1.24, "HSE06": 2.2, "DD-PBE0": 2.93, "HISS": 3.17, "HSE06, relaxed": 2.28}, "calculated_static_permittivity_in_the_correction": 15.8, "charges": [{"charge": "+1", "starting_structures": "28", "hydrogen_is": "H on metal", "hydrogen": [{"nearest_O_Å": 2.552, "its_metals": "In at 1.95 Å (5 O), In at 2.08 Å (5 O)", "Bader_charge_e": -0.47}], "from_the_chosen_site_Å": 0.24, "film's_change": {"furthest_move": "In by 0.46 Å"}, "atoms_within_3.5_Å_xyz": "H 0.00 0.00 0.00; In -1.81 0.64 0.33; In 1.13 -0.04 1.74; O -0.17 1.79 1.81; Sn -0.01 1.34 -2.28; O -0.54 -0.55 -2.66; O -0.61 -2.67 -0.60; O -1.74 1.96 -1.42; O 2.69 1.00 0.82; O 0.19 -2.09 2.14; O -2.46 -1.11 1.32; In 1.37 -2.70 -0.65; O 1.90 0.67 -2.41; O 0.84 2.85 -1.09; O -3.08 -0.28 -1.24; O 2.92 -1.47 -1.07; In -2.09 -2.00 -1.91", "H's_wavenumbers_cm⁻¹": [1084, 936, 636], "formation_energy_eV": {"r²SCAN": 2.87, "HSE06": 2.69, "DD-PBE0": 3.02, "HISS": 3.24, "HSE06, relaxed": 2.77}, "of_which_the_images'_correction_in_r²SCAN_eV": 0.08, "to_add_for_a_free_energy_eV": {"for its H, against 0.05 bar of H₂": {"100 °C": 0.28, "250 °C": 0.4}, "note": "Those two gases can't be in equilibrium together. In H₂, water sets a far lower potential for O, which wasn't calculated."}}, {"charge": "0", "starting_structures": "8, of which 4 gave electrons to the conduction band", "hydrogen_is": "H on metal", "hydrogen": [{"nearest_O_Å": 2.599, "its_metals": "In at 2.00 Å (5 O), In at 2.04 Å (5 O)", "Bader_charge_e": -0.49}], "trapped_electrons": {"of_the_highest_filled_level": "Sn with 4 O has 30% (and gains 0.61 e)"}, "from_the_chosen_site_Å": 0.3, "film's_change": {"furthest_move": "O by 1.24 Å", "move_over_0.5_Å": "4 O and 1 Ga", "bonds_broken": "2 In–O, 2 Ga–O and 2 Sn–O", "bonds_made": "1 Ga–O"}, "trapped_electrons'_Kohn–Sham_level_eV": {"r²SCAN": -0.24, "HSE06": -0.78, "DD-PBE0": -1.47, "HISS": -1.42}, "formation_energy_eV": {"r²SCAN": 4.61, "HSE06": 4.32, "DD-PBE0": 4.33, "HISS": 4.49}}, {"charge": "−1", "starting_structures": "114, of which 84 gave electrons to the conduction band, 1 went to another place or bonding and 2 trapped their charge elsewhere in the film", "hydrogen_is": "H on metal", "hydrogen": [{"nearest_O_Å": 2.455, "its_metals": "In at 1.88 Å (5 O), In at 1.98 Å (5 O)", "Bader_charge_e": -0.44}], "trapped_electrons": {"of_the_highest_filled_level": "Sn with 4 O has 29% (and gains 1.02 e)"}, "from_the_chosen_site_Å": 0.37, "film's_change": {"furthest_move": "O by 1.62 Å", "move_over_0.5_Å": "6 O and 1 In", "bonds_broken": "4 In–O and 2 Sn–O", "bonds_made": "1 Ga–O and 1 Sn–O"}, "atoms_within_3.5_Å_xyz": "H 0.00 0.00 0.00; In 1.05 0.03 1.56; In -1.84 0.72 0.18; O -0.73 -2.26 -0.62; O -0.20 1.93 1.66; Sn -0.10 1.35 -2.53; O 0.18 -2.09 2.06; O -2.48 -1.01 1.25; O 2.65 1.14 0.73; In 1.19 -2.72 -0.81; O 0.85 2.78 -1.28; O -1.87 2.12 -1.47; O 2.70 -1.37 -1.08; O -2.99 -0.26 -1.37; O 1.99 0.61 -2.71", "H's_wavenumbers_cm⁻¹": [1266, 986, 674], "trapped_electrons'_Kohn–Sham_level_eV": {"r²SCAN": -0.13, "HSE06": -0.67, "DD-PBE0": -1.35, "HISS": -1.22, "HSE06, relaxed": -0.79}, "formation_energy_eV": {"r²SCAN": 4.83, "HSE06": 4.3, "DD-PBE0": 3.99, "HISS": 4.13, "HSE06, relaxed": 4.26}, "of_which_the_images'_correction_in_r²SCAN_eV": 0.06, "to_add_for_a_free_energy_eV": {"note": "Those two gases can't be in equilibrium together. In H₂, water sets a far lower potential for O, which wasn't calculated."}}], "level_(+1/−1)_from_the_conduction_edge_eV": {"r²SCAN": 0.98, "HSE06": 0.8, "DD-PBE0": 0.49, "HISS": 0.44, "HSE06, relaxed": 0.74}, "stable_charge_at_the_conduction_edge,_before_any_hop": {"r²SCAN": "+1", "HSE06": "+1", "DD-PBE0": "+1", "HISS": "+1", "HSE06, relaxed": "+1"}, "those_methods_agree_on_it": true, "formation_energy_of_this_site's_vacancy_with_no_H,_before_any_settling_elsewhere,_by_charge_eV": {"+2": {"r²SCAN": 2.78, "HSE06": 2.71, "DD-PBE0": 3.37, "HISS": 3.73, "HSE06, relaxed": 2.86}, "0": {"r²SCAN": 3.65, "HSE06": 3.25, "DD-PBE0": 3.28, "HISS": 3.55, "HSE06, relaxed": 3.27}}, "energy_of_filling_it_from_H₂,_for_each_H,_with_electrons_at_the_conduction_edge_eV": {"from charge 0 to +1": {"r²SCAN": -0.78, "HSE06": -0.56, "DD-PBE0": -0.26, "HISS": -0.31, "HSE06, relaxed": -0.5}, "from charge +2 to +1": {"r²SCAN": 0.09, "HSE06": -0.02, "DD-PBE0": -0.35, "HISS": -0.49, "HSE06, relaxed": -0.08}}, "notes": ["At charge 0, in r²SCAN, the highest filled level lies over the conduction edge or within 0.6 eV of it, so in a larger cell the band may take its electrons.", "At charge 0, relaxing in HSE06 led to another structure, with a move of 0.5 Å, so that has no value.", "At charge −1, in r²SCAN, the highest filled level lies over the conduction edge or within 0.3 eV of it, so in a larger cell the band may take its electrons.", "At charge −1, the film doesn't go back once the defect is undone, but in r²SCAN stays 1.08 eV over where it began."], "note_on_the_runs": "A run of rough relaxations has up to four, with the time of all and the steps of the longest.", "run_times": ["rough r²SCAN relaxations of a search, in our DFT code, 70 runs (155 atoms): 56 to 2,457 s each on 4 vCPUs (AMD EPYC, AMD EPYC 9755, Intel Xeon).", "relaxations with a learned potential, and not DFT, 2 runs (155 atoms): 7 to 8 s each on one shared H100.", "r²SCAN relaxation and single point, in our DFT code, 6 runs (155 atoms): 149 to 407 s each on 8 vCPUs (AMD EPYC, AMD EPYC 9755, Intel Xeon).", "single points in HSE06, DD-PBE0, HISS, with the search for lower states, in our DFT code, 5 runs (155 atoms): 42 to 132 s each on one H100.", "HSE06 relaxation and single point, in our DFT code, 5 runs (155 atoms): 22 to 69 s each on one H100.", "r²SCAN force constants by finite differences, in our DFT code, 3 runs (155 atoms): 210 to 359 s each on 8 vCPUs (AMD EPYC, AMD EPYC 9755, Intel Xeon).", "the molecule O₂ in each method, in our DFT code (2 atoms): 59 s on one H200.", "the molecule H₂ in each method, in our DFT code (2 atoms): 42 s on one H200.", "single points in r²SCAN, HSE06, DD-PBE0, HISS, with the search for lower states, in our DFT code (155 atoms): 107 s on one H100.", "single points in HSE06, with the search for lower states, in our DFT code (155 atoms): 37 s on one H100."]}